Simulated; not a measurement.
{"material": "amorphous Sc₀.₈B₀.₂O₁.₅ on InGaAs₂", "family": "amorphous insulators on silicon, germanium and other cubic channels", "design": {"channel": "InGaAs2", "host": "Sc", "guest": "B", "share": 0.2, "nitrogen": 0}, "what": "one cell of amorphous Sc₀.₈B₀.₂O₁.₅", "formula": "Sc35B9O66", "method": "Quenched from the melt with the learned potential PET-MAD, which also gave the vibrations, and relaxed with its cell in r²SCAN (our DFT code). The gap with vibrations is from one snapshot, so its difference from the gap at rest is noisy. A gap is at Γ. It passes over one filled level for every 20 anions, and up to as many empty ones that are spread over fewer than ten atoms. Our DFT code is version 0.2.0, and VASP is version 6.6.1, in our patched build r10. PET-MAD gives forces in two ways, as the gradient of its energy and by a quicker direct prediction, which needn't agree with it. This cell was quenched with the gradient, and the glasses in the method's own check against measurements with the direct forces. The optical permittivity is from r²SCAN in VASP.", "check_against_measurements": {"summary": "This method failed its check, against internal photoemission from one group on 12 channels and photoemission from seven groups on silicon. Between channels, a change in the insulator's conduction edge over the channel's valence edge was 0.68 eV off (root mean square), where 0.5 was allowed and predicting no change gives 0.70. A change of insulator was 0.69 eV off for electrons, against 0.64, and 0.87 for holes, against 0.92. Without silica, both were about twice as far off as predicting no change. Against internal photoemission, the conduction edges of insulators other than silica lay 0.5 eV too low on silicon, on average, and 0.5 eV too high on germanium. Barriers for holes were 0.7 eV too high on average, and Al₂O₃'s and HfO₂'s on silicon 0.9 to 2.3 eV too high. Nine of the alloy channels weren't compared, SiGe among them. The channel's gap, which the barrier for electrons subtracts, is unchecked, as are the density, the permittivity and the bonds.", "properties": {}}, "caveats": ["By our own rule, a cell is partly crystallised if its cations' strongest Bragg peak is over half a perfect crystal's. Glassy ones have 0.15 to 0.4 of it, and some lie between.", "The hybrid's gaps of these glasses can miss those of real films by about 2 eV either way. Silica's is 9.9 eV against a measured 8.9 (Afanas'ev and Stesmans, 2000)."], "quench_ps": 14.1, "partly_crystallised": false, "density_g_cm3": 3.417, "optical_permittivity_zz": 3.873, "gap_ev": {"r2scan": 4.337, "hse06": 5.599, "dielectric_dependent_pbe0": 6.455, "dielectric_dependent_pbe0_with_vibrations": 6.116}, "cations": {"B": {"anions_around": 3.222, "median_bond_angstrom": 1.382}, "Sc": {"anions_around": 5.943, "median_bond_angstrom": 2.113}}, "largest_force_left_ev_angstrom": 0.045, "structure_from_learned_potential": {"lattice_angstrom": [[11.015, 0.0, 0.0], [0.0, 11.015, 0.0], [0.0, 0.0, 11.015]], "sites_fractional": [["O", 0.3914, 0.9689, 0.0453], ["Sc", 0.8839, 0.7278, 0.297], ["O", 0.887, 0.2387, 0.9524], ["O", 0.2667, 0.1198, 0.6436], ["O", 0.8889, 0.2914, 0.5689], ["Sc", 0.0318, 0.4816, 0.1473], ["Sc", 0.6398, 0.5523, 0.4337], ["Sc", 0.5832, 0.2091, 0.8939], ["Sc", 0.1791, 0.7857, 0.9659], ["O", 0.6528, 0.3618, 0.4899], ["Sc", 0.4051, 0.0102, 0.5643], ["O", 0.4618, 0.0935, 0.2534], ["O", 0.5466, 0.6989, 0.522], ["O", 0.6981, 0.1809, 0.3708], ["O", 0.5909, 0.8617, 0.8477], ["O", 0.1831, 0.112, 0.235], ["Sc", 0.1707, 0.1273, 0.4184], ["O", 0.7076, 0.6902, 0.3316], ["Sc", 0.7315, 0.5931, 0.9705], ["O", 0.3583, 0.4548, 0.1323], ["B", 0.1439, 0.8217, 0.2403], ["Sc", 0.0642, 0.8182, 0.4612], ["Sc", 0.3261, 0.5879, 0.2639], ["O", 0.9904, 0.124, 0.3862], ["O", 0.7177, 0.5571, 0.6041], ["O", 0.6126, 0.2406, 0.084], ["O", 0.7256, 0.1223, 0.8322], ["Sc", 0.3618, 0.7333, 0.5534], ["O", 0.8376, 0.9228, 0.8509], ["O", 0.8696, 0.8499, 0.4536], ["Sc", 0.7583, 0.3904, 0.6533], ["B", 0.3598, 0.6446, 0.8272], ["O", 0.625, 0.5828, 0.8307], ["O", 0.2506, 0.1993, 0.9567], ["O", 0.1638, 0.324, 0.4907], ["Sc", 0.1473, 0.9905, 0.6914], ["O", 0.0468, 0.1402, 0.738], ["B", 0.9741, 0.6776, 0.0114], ["O", 0.4379, 0.3319, 0.8994], ["O", 0.6621, 0.9799, 0.0193], ["B", 0.6433, 0.8677, 0.9645], ["O", 0.9861, 0.6354, 0.4034], ["O", 0.2056, 0.948, 0.8741], ["O", 0.5895, 0.8932, 0.2523], ["Sc", 0.8447, 0.1415, 0.4814], ["Sc", 0.0725, 0.2192, 0.9053], ["B", 0.6791, 0.3041, 0.3824], ["B", 0.8655, 0.8812, 0.5802], ["O", 0.9953, 0.8021, 0.9811], ["O", 0.8085, 0.4236, 0.9899], ["O", 0.9158, 0.3889, 0.7982], ["Sc", 0.7002, 0.9801, 0.7293], ["O", 0.3615, 0.1537, 0.436], ["Sc", 0.4924, 0.4554, 0.7785], ["Sc", 0.6035, 0.8529, 0.4345], ["O", 0.0966, 0.6167, 0.0146], ["O", 0.9537, 0.3224, 0.2004], ["O", 0.027, 0.8517, 0.2701], ["Sc", 0.3965, 0.8991, 0.2251], ["O", 0.4232, 0.641, 0.716], ["O", 0.9096, 0.6406, 0.1234], ["O", 0.4164, 0.8752, 0.428], ["O", 0.9073, 0.625, 0.899], ["Sc", 0.3293, 0.2269, 0.7731], ["B", 0.8659, 0.3519, 0.9073], ["O", 0.8157, 0.1125, 0.1543], ["O", 0.3483, 0.7457, 0.8955], ["O", 0.3124, 0.5383, 0.4533], ["O", 0.095, 0.3897, 0.9995], ["O", 0.4123, 0.7282, 0.1773], ["Sc", 0.0698, 0.5078, 0.8507], ["O", 0.9916, 0.862, 0.6373], ["B", 0.1181, 0.6372, 0.6639], ["Sc", 0.6336, 0.0662, 0.181], ["O", 0.4631, 0.0959, 0.8015], ["O", 0.0372, 0.0818, 0.0294], ["Sc", 0.2863, 0.3905, 0.9861], ["O", 0.507, 0.5484, 0.306], ["O", 0.1683, 0.3458, 0.7871], ["O", 0.0721, 0.5218, 0.6468], ["Sc", 0.3494, 0.3572, 0.4853], ["Sc", 0.7859, 0.3006, 0.1332], ["O", 0.1549, 0.5047, 0.2688], ["O", 0.1652, 0.9658, 0.4986], ["Sc", 0.5272, 0.4053, 0.1803], ["O", 0.2113, 0.7573, 0.3234], ["Sc", 0.6308, 0.6935, 0.6908], ["O", 0.2004, 0.8652, 0.1368], ["O", 0.5841, 0.9706, 0.5746], ["O", 0.6382, 0.341, 0.7732], ["O", 0.171, 0.6936, 0.5661], ["O", 0.3428, 0.8781, 0.671], ["Sc", 0.9286, 0.7855, 0.7989], ["Sc", 0.0567, 0.3037, 0.6469], ["Sc", 0.1245, 0.5243, 0.447], ["Sc", 0.8389, 0.0555, 0.9663], ["O", 0.3153, 0.5344, 0.8655], ["B", 0.4269, 0.181, 0.3313], ["O", 0.4051, 0.3524, 0.6517], ["Sc", 0.5865, 0.6917, 0.1862], ["O", 0.7788, 0.8036, 0.6581], ["O", 0.4492, 0.3029, 0.3233], ["O", 0.6719, 0.7643, 0.0275], ["Sc", 0.4008, 0.9285, 0.8621], ["Sc", 0.9987, 0.1439, 0.2037], ["O", 0.697, 0.3809, 0.2837], ["O", 0.6216, 0.5358, 0.0973], ["Sc", 0.2233, 0.0499, 0.0589], ["O", 0.8296, 0.0075, 0.5974], ["O", 0.1109, 0.6872, 0.7779]]}, "structure_after_r2scan": {"lattice_angstrom": [[11.189, -0.084, -0.204], [-0.084, 11.039, -0.175], [-0.204, -0.175, 10.734]], "sites_fractional": [["O", 0.3881, 0.9739, 0.044], ["Sc", 0.8798, 0.7266, 0.292], ["O", 0.8842, 0.2389, 0.9588], ["O", 0.2574, 0.1219, 0.6327], ["O", 0.8823, 0.2951, 0.5701], ["Sc", 0.0254, 0.4871, 0.1517], ["Sc", 0.6443, 0.5499, 0.4293], ["Sc", 0.5787, 0.2072, 0.8911], ["Sc", 0.1793, 0.784, 0.9614], ["O", 0.6403, 0.3584, 0.4973], ["Sc", 0.4082, 0.0125, 0.5718], ["O", 0.4671, 0.092, 0.2568], ["O", 0.5468, 0.6967, 0.5233], ["O", 0.6992, 0.1862, 0.3659], ["O", 0.5934, 0.8596, 0.8423], ["O", 0.1852, 0.116, 0.2382], ["Sc", 0.18, 0.1244, 0.4283], ["O", 0.7064, 0.6894, 0.33], ["Sc", 0.7393, 0.5928, 0.9785], ["O", 0.3587, 0.4547, 0.1298], ["B", 0.146, 0.8163, 0.2392], ["Sc", 0.0672, 0.8106, 0.4576], ["Sc", 0.3282, 0.5874, 0.2612], ["O", 0.0001, 0.133, 0.3974], ["O", 0.7258, 0.5581, 0.6025], ["O", 0.6164, 0.237, 0.0869], ["O", 0.7196, 0.1187, 0.8367], ["Sc", 0.3642, 0.7286, 0.5509], ["O", 0.8375, 0.9226, 0.854], ["O", 0.8801, 0.8458, 0.4468], ["Sc", 0.7542, 0.3922, 0.6602], ["B", 0.3646, 0.6453, 0.8286], ["O", 0.6358, 0.5777, 0.8285], ["O", 0.2428, 0.1998, 0.9529], ["O", 0.1705, 0.3294, 0.4885], ["Sc", 0.1435, 0.9904, 0.689], ["O", 0.0457, 0.1423, 0.7282], ["B", 0.9729, 0.6823, 0.0078], ["O", 0.4356, 0.3292, 0.9077], ["O", 0.6654, 0.9762, 0.0244], ["B", 0.6448, 0.8648, 0.9642], ["O", 0.9857, 0.6205, 0.3822], ["O", 0.2019, 0.9453, 0.8716], ["O", 0.5885, 0.8925, 0.2531], ["Sc", 0.8486, 0.1421, 0.4774], ["Sc", 0.0651, 0.2209, 0.902], ["B", 0.6738, 0.3071, 0.3872], ["B", 0.8697, 0.8813, 0.5749], ["O", 0.9989, 0.805, 0.9798], ["O", 0.8195, 0.4271, 0.0076], ["O", 0.909, 0.388, 0.8065], ["Sc", 0.7063, 0.9778, 0.7249], ["O", 0.3691, 0.1562, 0.4394], ["Sc", 0.4929, 0.4557, 0.7902], ["Sc", 0.5986, 0.8504, 0.437], ["O", 0.0905, 0.6195, 0.0184], ["O", 0.9544, 0.3289, 0.2129], ["O", 0.0303, 0.8429, 0.2649], ["Sc", 0.3987, 0.9009, 0.2228], ["O", 0.428, 0.6405, 0.7187], ["O", 0.9025, 0.6479, 0.1144], ["O", 0.4159, 0.8723, 0.4279], ["O", 0.9047, 0.6276, 0.8895], ["Sc", 0.3229, 0.2292, 0.7701], ["B", 0.8662, 0.3526, 0.9188], ["O", 0.8213, 0.1143, 0.1653], ["O", 0.3467, 0.7491, 0.8949], ["O", 0.3173, 0.544, 0.4551], ["O", 0.0896, 0.3925, 0.0009], ["O", 0.41, 0.7276, 0.1749], ["Sc", 0.057, 0.5087, 0.851], ["O", 0.9934, 0.8644, 0.639], ["B", 0.1156, 0.6336, 0.6644], ["Sc", 0.6358, 0.0672, 0.1877], ["O", 0.4528, 0.095, 0.7894], ["O", 0.0351, 0.0858, 0.0292], ["Sc", 0.2788, 0.3923, 0.9809], ["O", 0.5068, 0.5488, 0.3021], ["O", 0.1638, 0.3503, 0.7872], ["O", 0.0648, 0.5193, 0.6433], ["Sc", 0.3541, 0.3629, 0.4827], ["Sc", 0.7866, 0.3012, 0.1464], ["O", 0.1634, 0.4955, 0.2629], ["O", 0.1651, 0.9576, 0.4942], ["Sc", 0.5242, 0.4022, 0.1719], ["O", 0.2082, 0.7459, 0.3225], ["Sc", 0.6363, 0.6912, 0.6926], ["O", 0.2048, 0.8666, 0.1409], ["O", 0.5848, 0.9747, 0.5751], ["O", 0.6341, 0.3392, 0.779], ["O", 0.1692, 0.688, 0.5676], ["O", 0.3444, 0.8782, 0.6703], ["Sc", 0.9282, 0.7884, 0.7968], ["Sc", 0.0572, 0.306, 0.6354], ["Sc", 0.129, 0.5224, 0.4406], ["Sc", 0.8369, 0.0573, 0.9741], ["O", 0.3258, 0.5361, 0.8701], ["B", 0.4303, 0.1817, 0.3326], ["O", 0.401, 0.3543, 0.6567], ["Sc", 0.581, 0.6896, 0.1823], ["O", 0.7812, 0.8046, 0.648], ["O", 0.4486, 0.3032, 0.3193], ["O", 0.6702, 0.762, 0.0273], ["Sc", 0.4006, 0.9273, 0.8599], ["Sc", 0.0049, 0.1534, 0.2096], ["O", 0.694, 0.3888, 0.2927], ["O", 0.6183, 0.5314, 0.0905], ["Sc", 0.2194, 0.0527, 0.058], ["O", 0.8316, 0.0057, 0.59], ["O", 0.1091, 0.6854, 0.7814]]}, "run_times": ["r²SCAN and HSE06 on the channel's crystal in our DFT code (8 atoms): 279 s on 16 vCPUs (AMD EPYC).", "melt and quench of the insulator on the channel with PET-MAD, 10 runs (250 atoms): 962 to 1,588 s each on 16 vCPUs (AMD EPYC).", "r²SCAN relaxation of the stack in our DFT code, 10 runs (250 atoms): 298 to 960 s each on 16 vCPUs (AMD EPYC, Intel Xeon).", "melt, quench and vibrations of the glass with PET-MAD, on its energy's gradient, 6 runs (110 atoms): 3,380 to 3,686 s each on 4 vCPUs (AMD EPYC).", "r²SCAN relaxation of the glass in our DFT code, 6 runs (110 atoms): 105 to 406 s each on 16 vCPUs (AMD EPYC, Intel Xeon).", "levels of the glass in our DFT code, once with HSE06 and twice with dielectric-dependent PBE0, 6 runs (110 atoms): 232 to 527 s each on 16 vCPUs (AMD EPYC, Intel Xeon)."]}